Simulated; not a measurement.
{"formula": "RbNa2AgO2", "space_group": "Pnnm", "property": "effective masses", "method": {"name": "r²SCAN without spin–orbit coupling or phonons, as the bare bands' conductivity masses, averaged over each edge's carriers at 300 K", "program": "The DFT code and BoltzTraP2 26.3.1", "known_error": "We have no test on bands as narrow as its holes', whose masses depend strongly on the functional, and whose real carriers often hop as small polarons, while in our tests the electrons' masses of 12 semiconductors were 8% off HSE06's."}, "notes": ["A carrier's mass is the harmonic mean over directions.", "The distance to the next band is the least at one k-point, among the states within 0.1 eV of the edge.", "Coordinates of k are in the reciprocal axes of the conventional cell.", "The remaining notes are on the crystal's structure and ground state.", "r²SCAN puts Cu's and Ag's filled d levels too high, so such a compound's gap is typically 0.8 to 1.5 eV too narrow, and can close."], "caution": "Some of these results are doubtful; see the notes after them.", "values": {"electron_mass_mₑ": 0.88, "electron_masses_by_direction_mₑ": {"along b": 0.65, "along c": 1.0, "along a": 1.1}, "electron_density_of_states_mass_mₑ": 0.89, "effective_density_of_conduction_states_at_300_K_per_cm3": 2.1e+19, "conduction_bottom_at": "Γ", "distance_to_the_next_conduction_band_eV": 1.14, "hole_mass_mₑ": 9.5, "hole_masses_by_direction_mₑ": {"along c": 7.1, "along a": 7.5, "along b": 23}, "hole_density_of_states_mass_mₑ": 18, "effective_density_of_valence_states_at_300_K_per_cm3": 1.9e+21, "valence_top_at": "zone-boundary point k = (0.5, 0.5, 0)", "distance_to_the_next_valence_band_eV": 0.0}, "structure": {"cell": {"a": 5.647, "b": 10.039, "c": 3.993}, "sites": [["Rb", "2a", 0, 0, 0], ["Na", "4g", 0.43, 0.2291, 0], ["Ag", "2c", 0, 0.5, 0], ["O", "4g", 0.2272, 0.6559, 0]], "relaxed_in": "r²SCAN", "starting_structure": "a calculated one, made by putting other elements into a structure from the Materials Project or the Crystallography Open Database and relaxing it with the learned potential PET-OMat"}, "ground_state": {"method": "r²SCAN", "program": "dft", "energy_above_hull_meV_per_atom": 12, "magnetic_order": "none"}, "notes_on_the_results": {"notes": ["Two bands meet at the valence top, to within 5 meV.", "HSE06 puts the valence top at zone-boundary point k = (0, 0.5, 0.5), so the holes' masses may differ from these."]}, "run_times": {"this_property": ["r²SCAN single point with band energies, 2 runs (12 atoms, 40 k-points): 10 s (bands at 1 k-point) and 15 s (bands at 54 k-points) on 4 vCPUs (Intel Xeon).", "r²SCAN single point with band energies, 4 runs (12 atoms, 40 k-points): from 11 s (bands at 250 k-points) to 25 s (bands at 320 k-points) on 16 vCPUs (Intel Xeon), summing to 60 s.", "BoltzTraP2, band interpolation and Boltzmann transport (12 atoms, 5 bands, 551 irreducible k-points): 5 s on 4 vCPUs (Intel Xeon).", "Together these used 18 vCPU-minutes."]}}